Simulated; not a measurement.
{"formula": "Hg4Te3S", "space_group": "R3m", "property": "band gap", "method": {"name": "HSE06, without phonons or spin–orbit coupling, but for the values that name the coupling", "program": "dft", "known_error": "In our tests HSE06 closed several narrow gaps, of up to 0.3 eV, and an optical one of 0.75 eV. A zero can also be false where the real crystal has a lower symmetry."}, "notes": ["The calculation keeps the crystal's symmetry, so it could miss a gap that needs orbitals or charges to order, or atoms to pair."], "caution": "The crystal's structure or ground state is in some doubt; see the notes after the results.", "structure": {"cell": {"a": 4.507, "c": 44.152}, "sites": [["Hg", "3a", 0, 0, 0], ["Hg", "3a", 0, 0, 0.2458], ["Hg", "3a", 0, 0, 0.492], ["Hg", "3a", 0, 0, 0.7386], ["Te", "3a", 0, 0, 0.1824], ["Te", "3a", 0, 0, 0.4287], ["Te", "3a", 0, 0, 0.9359], ["S", "3a", 0, 0, 0.6809]], "relaxed_in": "r²SCAN+rVV10", "starting_structure": "a calculated one from the Alexandria database"}, "values": {"band_gap_eV": 0.0, "band_gap_with_spin_orbit_eV": 0.0}, "ground_state": {"method": "r²SCAN+rVV10", "program": "dft", "energy_above_hull_meV_per_atom": 41, "band_gap_eV": 0.0, "band_gap_with_spin_orbit_eV": 0.0, "magnetic_order": "none"}, "notes_on_the_results": {"notes": ["The bands touch, cross or nearly do, so any gap is under 0.05 eV.", "The band edges aren't followed once the gap has closed, so how far the bands overlap or have crossed is unknown.", "When HSE06 is made self-consistent with spin–orbit coupling, any gap is still under 0.05 eV.", "The remaining notes are on the crystal's structure and ground state.", "The ground state's bands, in r²SCAN+rVV10, touch or overlap only slightly, and that functional can close a real gap."]}, "run_times": {"this_property": ["HSE06 single point with band energies (8 atoms, 100 k-points, bands at 2 k-points): 58 min on 16 vCPUs (AMD EPYC).", "HSE06+SOC single point with band energies, 3 runs (8 atoms, 100 k-points): from 6.4 min (bands at 1 k-point) to 6.7 min (bands at 6 k-points) on 32 vCPUs (AMD EPYC), summing to 20 min.", "Together these used 26 vCPU-hours."]}}